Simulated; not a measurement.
{"formula": "Co10Ge3O16", "space_group": "R-3m", "property": "relaxed structure and formation energy", "method": {"name": "r²SCAN+U (U = 2.3 eV on Co)", "program": "dft", "known_error": "On oxides and halides with a U in our tests, it missed measured formation enthalpies by 0.03 eV per atom and volumes by 1% on average. Its competing phases and elements may have used any of our builds. Put on one zero, their energies agreed within 0.13 meV per atom in nine of ten, but about one magnetic run in fifty ended in another state."}, "notes": ["A learned potential took the relaxation's first steps, and DFT finished it. No distortion of lower symmetry was looked for, except any that an order of spins or orbitals brings, so the crystal may be unstable against one.", "The hull is built from a list of measured and predicted phases of these elements, in the same method. Most of those were relaxed by a learned potential and then loosely by DFT, which in a few left the potential's cell as it was.", "The energies of the metals with a U, and of O₂, F₂ and Cl₂, each have a shift that is fitted to measured formation enthalpies.", "A label such as Co1 counts that element's sites, in the structure's order.", "The formation energy is relative to Co's fitted energy, diamond Ge and O₂'s fitted energy.", "Our list of phases has no other structure of this formula, so none was compared.", "In our tests on oxides, the gap in r²SCAN with a U missed measured ones by 0.5 eV on average, and was about as often too wide as too narrow.", "r²SCAN+U can choose the wrong magnetic order, or give one to a crystal that really has none."], "caution": "Some of these results are doubtful; see the notes after them.", "values": {"formation_energy_eV_per_atom": -1.497, "energy_above_hull_meV_per_atom": 0, "band_gap_eV": 2.4, "gap_is_direct": false, "least_direct_gap_eV": 2.46, "density_g_per_cm3": 5.94, "volume_Å3_per_atom": 10.25, "magnetic_order": "ferrimagnetic", "kind_of_order_is_decided_in_this_method": true, "net_moment_μB_per_formula_unit": 12.0, "dimensions_of_bonding": 3, "is_polar": false, "nearest_neighbours_Å": {"Ge–O": 1.78, "Co–O": 2.08}, "neighbours": {"Co1, Co2 and Co3": "6 O at 2.08 to 2.14 Å [CoO₆ octahedron, angles 78 to 102°]", "Ge1": "6 O at 1.89 Å [GeO₆ octahedron]", "Ge2": "4 O (3 at 1.78 and 1 at 1.79 Å) [GeO₄ tetrahedron]", "O1": "6 Co (3 at 2.13 and 3 at 2.14 Å)", "O2 and O4": "1 Ge at 1.78 to 1.79 Å and 3 Co at 2.08 to 2.12 Å", "O3": "1 Ge at 1.89 Å and 4 Co (2 at 2.12 and 2 at 2.13 Å)"}, "shortest_distances_of_other_pairs_Å": {"Co–Co": 2.92, "Co–Ge": 2.98, "Ge–Ge": 3.68}, "lowest_mixture_of_other_formulas": [{"formula": "Co2GeO4", "space_group": "Fd-3m", "share_of_atoms": 0.724, "formation_energy_eV_per_atom": -1.586, "structure_is_from": "the Materials Project"}, {"formula": "CoO", "space_group": "P6_3mc", "share_of_atoms": 0.276, "formation_energy_eV_per_atom": -1.233, "structure_is_from": "the Materials Project"}], "energy_above_that_mixture_meV_per_atom": -8}, "measured": ["Measured at 295 K: a = 5.951 Å and c = 28.875 Å (Barbier, Acta Crystallographica C, 1995; COD 2003245). The relaxed volume is 0.8% larger. In the measured cell, the relaxed fractional coordinates put every atom within 0.02 Å of its measured place.", "The measured magnetic order is antiferromagnetic, with a small uncompensated moment below 20 K, at 5 K, by neutron diffraction, on a powder (Barton et al., arXiv:1304.5000, 2013).", "The measured Néel temperature is 203 K, with a slight distortion of the structure, by magnetometry and heat capacity, on a polycrystal (Barton et al., arXiv:1304.5000, 2013).", "A real order can be non-collinear, or repeat over a longer distance than any of the few arrangements that are calculated.", "Measured: volume 10.18 Å³/atom (295 K, diffraction)."], "structure": {"cell": {"a": 5.961, "c": 28.994}, "sites": [["Co", "3a", 0, 0, 0], ["Co", "9d", 0.5, 0, 0.5], ["Co", "18h", 0.1633, 0.8367, 0.5853], ["Ge", "3b", 0, 0, 0.5], ["Ge", "6c", 0, 0, 0.311], ["O", "6c", 0, 0, 0.1236], ["O", "6c", 0, 0, 0.3727], ["O", "18h", 0.1496, 0.8504, 0.4622], ["O", "18h", 0.1639, 0.8361, 0.7079]], "relaxed_in": "r²SCAN+U (U = 2.3 eV on Co)", "before_relaxation": {"source": "a measured one from the Crystallography Open Database", "space_group": "R-3m", "cell": {"a": 5.951, "c": 28.875}, "sites": [["Co", "3a", 0, 0, 0], ["Co", "9d", 0.5, 0, 0.5], ["Co", "18h", 0.1634, 0.8366, 0.5855], ["Ge", "3b", 0, 0, 0.5], ["Ge", "6c", 0, 0, 0.3108], ["O", "6c", 0, 0, 0.1239], ["O", "6c", 0, 0, 0.3722], ["O", "18h", 0.1495, 0.8505, 0.4621], ["O", "18h", 0.164, 0.836, 0.7083]]}}, "notes_on_the_results": {"notes": ["Through its 6 O, Co1 shares edges with 6 Co, and corners with 6 Ge. Through its 6 O, Co2 shares edges with 8 Co and 2 Ge, and corners with 6 Co (Co–O–Co 168 to 179°). Through its 6 O, Co3 shares edges with 7 Co and 1 Ge, and corners with 3 Co (Co–O–Co 168 to 179°) and 3 Ge. Through its 6 O, Ge1 shares edges with 12 Co. Through its 4 O, Ge2 shares corners with 12 Co.", "The CoO in the mixture lies 4 meV per atom below its usual form, which is in space group Fm-3m (COD 1533087).", "Occupations of the d shells' natural orbitals, out of 1 for each spin, with U = 2.3 eV on Co: Co1, majority 1.00 × 3, 0.99 × 2 and minority 0.99 × 2, 0.12, 0.11, 0.05; Co2, majority 1.00 × 3, 0.99 × 2 and minority 0.99 × 2, 0.13 × 2, 0.04; Co3, majority 1.00 × 3, 0.99 × 2 and minority 0.99 × 2, 0.12 × 2, 0.04.", "The electrons with a U may settle in several states, and this is the lowest that a search found in this cell. The orbitals with a U have less symmetry than the starting structure, and the atoms were free to follow.", "The band gap runs from the top of the valence bands at Γ in the minority spin to the bottom of the conduction bands at Γ in the other. The least direct gap within one spin lies at Γ."]}, "run_times": {"relaxation_and_ground_state": ["r²SCAN+U single point (29 atoms, 32 k-points, spin-polarised): 1.7 min on 4 vCPUs (AMD EPYC).", "r²SCAN+U search for the lowest filling of the orbitals (29 atoms, 16 k-points, spin-polarised, light settings): 11 min on 16 vCPUs (AMD EPYC).", "r²SCAN+U search for the lowest filling of the orbitals, 2 runs (29 atoms, 15 k-points, spin-polarised, light settings): 1.8 to 33 min each on 4 vCPUs (AMD EPYC).", "r²SCAN+U single point, 8 runs (29 atoms): from 18 s (24 k-points, spin-polarised, light settings) to 88 s (32 k-points, spin-polarised) on 4 vCPUs (AMD EPYC), summing to 7.3 min.", "r²SCAN+U single point, 77 runs (spin-polarised): from 12 s (29 atoms, 32 k-points, light settings) to 1.7 min (58 atoms, 16 k-points, light settings) on 16 vCPUs, summing to 45 min.", "r²SCAN+U relaxation, 8 runs (spin-polarised): from 23 s (29 atoms, 32 k-points, 4 steps) to 5.2 min (58 atoms, 98 k-points, 2 steps) on 16 vCPUs (AMD EPYC), summing to 11 min.", "r²SCAN+U single point with band energies, 2 runs (29 atoms, 196 k-points, spin-polarised): 34 s (bands at 5 k-points) and 2.2 min (bands at 86 k-points) on 16 vCPUs.", "Together these used 21 vCPU-hours."]}}